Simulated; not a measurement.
{"formula": "NiAs", "space_group": "P-6m2", "property": "plasma frequency and Fermi velocity", "method": {"name": "r²SCAN", "program": "The DFT code and BoltzTraP2 26.3.1", "known_error": "In our tests on 28 metals, its plasma frequencies missed the measured ones by 13% in the median and were mostly too high, most of all in the magnets Fe and FeSn, at 1.7 and 2.6 times the measured."}, "notes": ["BoltzTraP2 interpolated the bands from 185 irreducible k-points. The sums over the Fermi surface are at 300 K, without spin–orbit coupling. The plasma frequency is Drude's, unscreened. All electrons are taken to have one mean free path λ, which isn't calculated. Correlations that make electrons heavier are left out."], "caution": "The crystal's structure or ground state is in some doubt; see the notes after the results.", "structure": {"cell": {"a": 3.612, "c": 7.601}, "sites": [["Ni", "1a", 0, 0, 0], ["Ni", "2g", 0, 0, 0.3339], ["As", "1d", "1/3", "2/3", 0.5], ["As", "2i", "2/3", "1/3", 0.1733]], "relaxed_in": "r²SCAN", "starting_structure": "a calculated one from the Alexandria database"}, "values": {"plasma_frequency_eV": 5.35, "rms_fermi_velocity_1e5_m_per_s": 5.29, "resistivity_times_mean_free_path_1e-16_ohm_m2": 9.77, "lowest_plasma_frequency_eV": 5.14, "highest_plasma_frequency_eV": 5.46, "resistivity_times_mean_free_path_along_best_axis_1e-16_ohm_m2": 9.62, "resistivity_times_mean_free_path_along_worst_axis_1e-16_ohm_m2": 10.1}, "ground_state": {"method": "r²SCAN", "program": "dft", "energy_above_hull_meV_per_atom": 81, "magnetic_order": "none"}, "notes_on_the_results": {"notes": ["The plasma frequency is 5.46 eV in the ab plane and 5.14 along c, with a root mean square of 5.35. On their own k-mesh, these sums have 0.56 states per eV and atom at the Fermi level.", "The resistivity times λ is 9.62 × 10⁻¹⁶ Ω m² in the ab plane and 10.1 along c, with a harmonic mean of 9.77.", "The remaining notes are on the crystal's structure and ground state.", "Another structure of this formula, one from the Materials Project in space group P6_3/mmc, lies 74 meV per atom below the crystal."]}, "run_times": {"this_property": ["r²SCAN single point with band energies, 3 runs (6 atoms, 605 k-points): from 8 s (bands at 84 k-points) to 17 s (bands at 320 k-points) on 4 vCPUs (AMD EPYC), summing to 37 s.", "BoltzTraP2, band interpolation and Boltzmann transport, 2 runs (6 atoms, 7 bands): 8 s (84 irreducible k-points) and 9 s (185 irreducible k-points) on 4 vCPUs (Intel Xeon).", "Together these used 3.6 vCPU-minutes."]}}